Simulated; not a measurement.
{"material": "amorphous Al₀.₈Si₀.₂O₁.₆ on InGaAs₂", "family": "amorphous insulators on silicon, germanium and other cubic channels", "design": {"channel": "InGaAs2", "host": "Al", "guest": "Si", "share": 0.2, "nitrogen": 0}, "what": "one cell of amorphous Al₀.₈Si₀.₂O₁.₆", "formula": "Al36O72Si9", "method": "Quenched from the melt with the learned potential PET-MAD, which also gave the vibrations, and relaxed with its cell in r²SCAN (our DFT code). The gap with vibrations is from one snapshot, so its difference from the gap at rest is noisy. A gap is at Γ. It passes over one filled level for every 20 anions, and up to as many empty ones that are spread over fewer than ten atoms. Our DFT code is version 0.2.0, and VASP is version 6.6.1, in our patched build r10. PET-MAD gives forces in two ways, as the gradient of its energy and by a quicker direct prediction, which needn't agree with it. This cell was quenched with the gradient, and the glasses in the method's own check against measurements with the direct forces. The optical permittivity is from r²SCAN in VASP.", "check_against_measurements": {"summary": "This method failed its check, against internal photoemission from one group on 12 channels and photoemission from seven groups on silicon. Between channels, a change in the insulator's conduction edge over the channel's valence edge was 0.68 eV off (root mean square), where 0.5 was allowed and predicting no change gives 0.70. A change of insulator was 0.69 eV off for electrons, against 0.64, and 0.87 for holes, against 0.92. Without silica, both were about twice as far off as predicting no change. Against internal photoemission, the conduction edges of insulators other than silica lay 0.5 eV too low on silicon, on average, and 0.5 eV too high on germanium. Barriers for holes were 0.7 eV too high on average, and Al₂O₃'s and HfO₂'s on silicon 0.9 to 2.3 eV too high. Nine of the alloy channels weren't compared, SiGe among them. The channel's gap, which the barrier for electrons subtracts, is unchecked, as are the density, the permittivity and the bonds.", "properties": {}}, "caveats": ["By our own rule, a cell is partly crystallised if its cations' strongest Bragg peak is over half a perfect crystal's. Glassy ones have 0.15 to 0.4 of it, and some lie between.", "The hybrid's gaps of these glasses can miss those of real films by about 2 eV either way. Silica's is 9.9 eV against a measured 8.9 (Afanas'ev and Stesmans, 2000)."], "quench_ps": 14.1, "partly_crystallised": false, "density_g_cm3": 2.522, "optical_permittivity_zz": 2.4, "gap_ev": {"r2scan": 4.199, "hse06": 5.312, "dielectric_dependent_pbe0": 7.732, "dielectric_dependent_pbe0_with_vibrations": 7.494}, "cations": {"Al": {"anions_around": 4.222, "median_bond_angstrom": 1.793}, "Si": {"anions_around": 4.0, "median_bond_angstrom": 1.63}}, "largest_force_left_ev_angstrom": 0.024, "structure_from_learned_potential": {"lattice_angstrom": [[11.652, 0.0, 0.0], [0.0, 11.652, 0.0], [0.0, 0.0, 11.652]], "sites_fractional": [["O", 0.2136, 0.9147, 0.8487], ["O", 0.846, 0.3936, 0.4569], ["O", 0.3089, 0.3666, 0.554], ["O", 0.2361, 0.1343, 0.5121], ["Al", 0.1856, 0.8845, 0.3194], ["Al", 0.7785, 0.0575, 0.5062], ["Al", 0.2697, 0.7887, 0.7975], ["Al", 0.5433, 0.6224, 0.4925], ["O", 0.2152, 0.2859, 0.3288], ["O", 0.928, 0.43, 0.8482], ["O", 0.7696, 0.7579, 0.2447], ["Al", 0.7646, 0.8136, 0.1106], ["Si", 0.351, 0.4904, 0.6099], ["O", 0.4234, 0.7743, 0.8213], ["Al", 0.8336, 0.3605, 0.1782], ["Al", 0.5306, 0.1923, 0.4377], ["Al", 0.3978, 0.6816, 0.9407], ["O", 0.1284, 0.4767, 0.3575], ["O", 0.0429, 0.8705, 0.2676], ["Al", 0.7661, 0.7746, 0.3867], ["O", 0.6303, 0.75, 0.4548], ["Al", 0.5217, 0.8921, 0.8239], ["O", 0.0734, 0.0302, 0.4084], ["Al", 0.5227, 0.8515, 0.4888], ["O", 0.4156, 0.1573, 0.3475], ["O", 0.8364, 0.6458, 0.4472], ["Al", 0.5144, 0.5041, 0.7917], ["Si", 0.3651, 0.8001, 0.1534], ["O", 0.4309, 0.6891, 0.0922], ["O", 0.4638, 0.5435, 0.9389], ["O", 0.3079, 0.4994, 0.1113], ["O", 0.4799, 0.0904, 0.1462], ["O", 0.7469, 0.7026, 0.0022], ["Al", 0.8963, 0.2613, 0.4889], ["O", 0.2255, 0.7734, 0.6577], ["O", 0.4047, 0.4726, 0.3714], ["O", 0.2546, 0.6668, 0.8915], ["O", 0.779, 0.7415, 0.6398], ["O", 0.9158, 0.8218, 0.0581], ["Al", 0.0014, 0.9224, 0.1292], ["Al", 0.4242, 0.0155, 0.2795], ["Al", 0.0195, 0.4393, 0.0042], ["O", 0.7906, 0.9958, 0.6558], ["Si", 0.2267, 0.9546, 0.9801], ["O", 0.467, 0.8869, 0.1911], ["O", 0.4641, 0.9515, 0.4068], ["O", 0.506, 0.9436, 0.9577], ["O", 0.4537, 0.0108, 0.7475], ["Al", 0.9035, 0.6825, 0.9957], ["O", 0.1131, 0.9766, 0.0502], ["Al", 0.8377, 0.3115, 0.9052], ["Al", 0.7934, 0.1358, 0.7244], ["Si", 0.5336, 0.437, 0.3279], ["O", 0.9565, 0.2863, 0.2631], ["O", 0.5402, 0.4641, 0.1918], ["O", 0.3171, 0.2822, 0.0682], ["O", 0.4863, 0.53, 0.6063], ["O", 0.631, 0.0909, 0.4954], ["Al", 0.2663, 0.1497, 0.36], ["Al", 0.2083, 0.5337, 0.8357], ["O", 0.8978, 0.3531, 0.0393], ["Al", 0.2814, 0.7196, 0.5231], ["O", 0.8096, 0.1919, 0.5886], ["Al", 0.8629, 0.1619, 0.2452], ["O", 0.5815, 0.9107, 0.6171], ["O", 0.8782, 0.6554, 0.842], ["O", 0.6221, 0.53, 0.3987], ["O", 0.9196, 0.0296, 0.2027], ["Al", 0.5496, 0.0705, 0.635], ["O", 0.7537, 0.2356, 0.1846], ["O", 0.636, 0.1536, 0.7468], ["O", 0.3007, 0.8503, 0.0396], ["Al", 0.7169, 0.8682, 0.6753], ["Al", 0.7887, 0.5058, 0.3828], ["O", 0.087, 0.9925, 0.6227], ["O", 0.1121, 0.3798, 0.1254], ["Al", 0.0878, 0.3596, 0.2763], ["O", 0.8987, 0.5529, 0.6461], ["O", 0.3062, 0.0724, 0.9672], ["O", 0.461, 0.1819, 0.5761], ["O", 0.1734, 0.4266, 0.938], ["O", 0.2881, 0.1938, 0.7469], ["Al", 0.107, 0.8489, 0.5874], ["Al", 0.3199, 0.2219, 0.6085], ["Si", 0.0982, 0.0952, 0.5306], ["Al", 0.3695, 0.1062, 0.8291], ["Al", 0.2607, 0.43, 0.4042], ["Al", 0.5578, 0.9688, 0.09], ["O", 0.0319, 0.2149, 0.5382], ["O", 0.5778, 0.3171, 0.3764], ["O", 0.8708, 0.1869, 0.8349], ["Si", 0.9485, 0.5475, 0.7754], ["Al", 0.7206, 0.691, 0.8502], ["O", 0.4822, 0.1898, 0.911], ["O", 0.8068, 0.4902, 0.2381], ["Al", 0.4047, 0.1679, 0.0441], ["O", 0.1911, 0.823, 0.4586], ["O", 0.6656, 0.8337, 0.8131], ["O", 0.5214, 0.3578, 0.7682], ["O", 0.6977, 0.9423, 0.1071], ["O", 0.277, 0.7801, 0.2542], ["Al", 0.4516, 0.5301, 0.0958], ["Si", 0.2379, 0.393, 0.0637], ["O", 0.9934, 0.7559, 0.5786], ["O", 0.6875, 0.3113, 0.9095], ["O", 0.4301, 0.7307, 0.5087], ["Si", 0.8838, 0.6739, 0.5791], ["O", 0.3309, 0.5009, 0.7477], ["O", 0.0008, 0.5817, 0.0297], ["Al", 0.9471, 0.9733, 0.3454], ["Si", 0.5856, 0.2573, 0.836], ["O", 0.8274, 0.9139, 0.4292], ["O", 0.0836, 0.5685, 0.7678], ["O", 0.6317, 0.5921, 0.7911], ["O", 0.269, 0.5697, 0.5294], ["O", 0.2655, 0.015, 0.284], ["O", 0.8615, 0.1254, 0.3942]]}, "structure_after_r2scan": {"lattice_angstrom": [[11.609, -0.047, -0.001], [-0.047, 11.267, 0.008], [-0.001, 0.008, 11.961]], "sites_fractional": [["O", 0.2036, 0.9093, 0.8552], ["O", 0.8359, 0.3953, 0.4571], ["O", 0.3121, 0.3668, 0.5516], ["O", 0.2368, 0.1312, 0.5186], ["Al", 0.188, 0.862, 0.3139], ["Al", 0.7902, 0.057, 0.5174], ["Al", 0.2665, 0.7878, 0.7945], ["Al", 0.5391, 0.6282, 0.4724], ["O", 0.2026, 0.2794, 0.3289], ["O", 0.9297, 0.4267, 0.8523], ["O", 0.7857, 0.7641, 0.2476], ["Al", 0.7705, 0.8161, 0.1158], ["Si", 0.3559, 0.4959, 0.6039], ["O", 0.4185, 0.773, 0.8275], ["Al", 0.8297, 0.3659, 0.1754], ["Al", 0.5254, 0.1625, 0.4326], ["Al", 0.3864, 0.6819, 0.9478], ["O", 0.134, 0.4837, 0.3523], ["O", 0.0444, 0.8735, 0.2721], ["Al", 0.777, 0.7777, 0.3859], ["O", 0.634, 0.7561, 0.4396], ["Al", 0.5219, 0.8897, 0.8361], ["O", 0.0839, 0.0614, 0.398], ["Al", 0.5338, 0.8676, 0.4715], ["O", 0.3941, 0.1603, 0.3491], ["O", 0.8368, 0.6423, 0.448], ["Al", 0.5032, 0.5009, 0.806], ["Si", 0.365, 0.7924, 0.1531], ["O", 0.4378, 0.6854, 0.092], ["O", 0.4481, 0.5341, 0.9442], ["O", 0.3001, 0.5058, 0.1134], ["O", 0.4787, 0.0956, 0.1449], ["O", 0.7513, 0.7065, 0.004], ["Al", 0.8989, 0.2696, 0.4978], ["O", 0.2297, 0.7887, 0.6539], ["O", 0.4018, 0.4669, 0.367], ["O", 0.2482, 0.6628, 0.8863], ["O", 0.7685, 0.7306, 0.6333], ["O", 0.9198, 0.8299, 0.0603], ["Al", 0.0037, 0.9299, 0.1367], ["Al", 0.4205, 0.0254, 0.273], ["Al", 0.018, 0.4403, 0.0021], ["O", 0.789, 0.9872, 0.6619], ["Si", 0.2263, 0.9505, 0.9818], ["O", 0.4616, 0.8862, 0.1953], ["O", 0.5111, 0.9874, 0.3865], ["O", 0.5112, 0.9332, 0.9691], ["O", 0.4627, 0.0097, 0.7565], ["Al", 0.9075, 0.6907, 0.9905], ["O", 0.1202, 0.9795, 0.0599], ["Al", 0.8371, 0.308, 0.9107], ["Al", 0.8005, 0.1287, 0.732], ["Si", 0.5285, 0.4219, 0.3248], ["O", 0.9514, 0.2972, 0.2594], ["O", 0.5326, 0.4474, 0.1904], ["O", 0.3173, 0.2847, 0.0633], ["O", 0.4869, 0.5432, 0.5878], ["O", 0.646, 0.0991, 0.5122], ["Al", 0.2439, 0.1347, 0.3631], ["Al", 0.2094, 0.5256, 0.8283], ["O", 0.8934, 0.3562, 0.0405], ["Al", 0.2851, 0.7295, 0.5231], ["O", 0.8328, 0.1881, 0.603], ["Al", 0.8578, 0.1696, 0.2561], ["O", 0.5769, 0.908, 0.6087], ["O", 0.8774, 0.6575, 0.841], ["O", 0.6172, 0.5253, 0.3878], ["O", 0.9226, 0.0379, 0.2113], ["Al", 0.5586, 0.071, 0.6406], ["O", 0.7483, 0.2377, 0.1899], ["O", 0.6428, 0.1547, 0.7499], ["O", 0.3004, 0.8399, 0.0387], ["Al", 0.7069, 0.8589, 0.6727], ["Al", 0.7806, 0.5056, 0.3774], ["O", 0.0651, 0.9957, 0.6049], ["O", 0.1087, 0.3796, 0.122], ["Al", 0.086, 0.3658, 0.2721], ["O", 0.8929, 0.5424, 0.6511], ["O", 0.3107, 0.0686, 0.9637], ["O", 0.4593, 0.1643, 0.5719], ["O", 0.1726, 0.424, 0.9366], ["O", 0.2935, 0.1956, 0.7443], ["Al", 0.1009, 0.8476, 0.5836], ["Al", 0.3253, 0.2193, 0.6075], ["Si", 0.0965, 0.1093, 0.5287], ["Al", 0.3726, 0.1085, 0.8287], ["Al", 0.2595, 0.4201, 0.4004], ["Al", 0.5586, 0.9678, 0.0973], ["O", 0.0409, 0.2374, 0.5387], ["O", 0.5715, 0.2986, 0.374], ["O", 0.8696, 0.1766, 0.8474], ["Si", 0.9479, 0.5452, 0.7755], ["Al", 0.7177, 0.6888, 0.8582], ["O", 0.4849, 0.1911, 0.9111], ["O", 0.8027, 0.4975, 0.2369], ["Al", 0.407, 0.1698, 0.0399], ["O", 0.1845, 0.8225, 0.4566], ["O", 0.6625, 0.8314, 0.8109], ["O", 0.5216, 0.3556, 0.7652], ["O", 0.6991, 0.9461, 0.1164], ["O", 0.276, 0.7586, 0.2481], ["Al", 0.4472, 0.5218, 0.098], ["Si", 0.2339, 0.3956, 0.0616], ["O", 0.9902, 0.7471, 0.5858], ["O", 0.6873, 0.3165, 0.9109], ["O", 0.4284, 0.7496, 0.4802], ["Si", 0.8777, 0.6645, 0.58], ["O", 0.3395, 0.5025, 0.7421], ["O", 0.0054, 0.5884, 0.0238], ["Al", 0.9566, 0.9841, 0.3493], ["Si", 0.5892, 0.2582, 0.836], ["O", 0.8423, 0.9162, 0.4351], ["O", 0.084, 0.5632, 0.7626], ["O", 0.6234, 0.5881, 0.8073], ["O", 0.2674, 0.578, 0.5352], ["O", 0.2672, 0.9961, 0.2872], ["O", 0.8662, 0.1335, 0.4027]]}, "run_times": ["r²SCAN and HSE06 on the channel's crystal in our DFT code (8 atoms): 279 s on 16 vCPUs (AMD EPYC).", "melt and quench of the insulator on the channel with PET-MAD, 10 runs (269 atoms): 1,323 to 1,539 s each on 16 vCPUs (AMD EPYC).", "r²SCAN relaxation of the stack in our DFT code, 10 runs (269 atoms): 243 to 863 s each on 16 vCPUs (AMD EPYC, Intel Xeon).", "melt, quench and vibrations of the glass with PET-MAD, on its energy's gradient, 6 runs (117 atoms): 5,749 to 5,872 s each on 4 vCPUs (AMD EPYC).", "r²SCAN relaxation of the glass in our DFT code, 6 runs (117 atoms): 71 to 146 s each on 16 vCPUs (AMD EPYC).", "levels of the glass in our DFT code, once with HSE06 and twice with dielectric-dependent PBE0, 6 runs (117 atoms): 137 to 496 s each on 16 vCPUs (AMD EPYC, Intel Xeon)."]}